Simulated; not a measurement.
{"formula": "Y2W3O12", "space_group": "Pbcn", "property": "point defect", "of": {"defect": "interstitial H"}, "method": {"name": "r²SCAN supercell at one k-point, searched from several starting structures in PBEsol, corrected for its size, and set against HSE06's band edges", "program": "VASP 6.6.1, with our DFT code for the band edges and the permittivity, and pydefect 0.10.1 for the correction", "known_error": "Hydrogen's levels were 0.07 eV from measured ones on average in eight semiconductors, though in wide gaps it came out deep where a shallow state is also seen; formation energies were 0.5 eV off for Schottky and Frenkel pairs, nearly all in halides, and a like calculation of neutral oxygen vacancies was 0.8 eV off."}, "notes": ["Charges from +1 to −1 were calculated, in a supercell of 68 atoms whose images lie 10.1 Å apart. There, at one mean-value k-point, away from Γ, VASP relaxed eleven defect structures with PBEsol, and then, with r²SCAN, the best at each charge that the defect held. A relaxation stops, often at its first step in the second functional, once it is predicted to gain under 4 meV more in the first or 8 meV in the second, and that gain is counted. One that runs out of steps may have up to 50 meV left. The size correction (after Kumagai and Oba) uses a static permittivity of 5.9 to 6.3 by axis.", "Only its likeliest places were calculated, so a lower one may have been missed. Only the nearest neighbours are listed, so longer bonds may be left out. In such a compound of W, HSE06's gap may be too wide as well as too narrow, and the levels' depths err with it. The edges' error also passes into the formation energies of charged states, and of those with a shallow or localised carrier.", "The remaining notes are on the crystal's structure and ground state.", "A real form can lie above another if it is made at high pressure or temperature. DFT can also misrank two forms, as r²SCAN puts rutile above anatase, and hcp Co above bcc.", "In a wide-gap oxide of Ti, V, Nb, Ta, Mo or W, the gap in r²SCAN is typically 0 to 15% below the measured edge of absorption, by our tests."], "caution": "Some of these results are doubtful; see the notes after them.", "structure": {"cell": {"a": 14.05, "b": 10.05, "c": 10.158}, "sites": [["Y", "8d", 0.1179, 0.2508, 0.032], ["W", "4c", 0, 0.5256, 0.25], ["W", "8d", 0.143, 0.1085, 0.3844], ["O", "8d", 0.0329, 0.1802, 0.431], ["O", "8d", 0.0616, 0.3727, 0.8646], ["O", "8d", 0.0831, 0.4232, 0.1662], ["O", "8d", 0.139, 0.0658, 0.9121], ["O", "8d", 0.1627, 0.1394, 0.2145], ["O", "8d", 0.236, 0.18, 0.4794]], "relaxed_in": "r²SCAN", "starting_structure": "a calculated one from the Materials Project"}, "values": {"host_band_gap_eV": 6.16, "stable_charges": [1, -1], "transition_levels": [{"charges": "+1/-1", "above_valence_band_eV": 4.34, "below_conduction_band_eV": 1.81}], "formation_energy_with_fermi_level_at_valence_band_top_eV": {"+1": -2.17, "0": 2.37, "-1": 6.52}, "formation_energy_with_fermi_level_in_mid_gap_eV": 0.91, "growth_for_these_energies": {"favours_the_defect": "most", "chemical_potentials_from_elements_at_0_K_eV": {"H": -0.71}, "in_equilibrium_with": ["H₂ gas at 1000 K and 1 bar"]}, "capture_of_a_carrier": {"charge_before": -1, "captures": "hole", "zero_phonon_line_eV": 4.16, "relaxation_energy_eV": 2.39, "mean_phonon_energy_meV": null, "huang_rhys_factor": null, "classical_barrier_to_nonradiative_capture_eV": null, "emission_peak_if_radiative_eV": 1.77, "emission_width_at_300_K_eV": 0.91}}, "ground_state": {"method": "r²SCAN", "program": "our DFT code", "energy_above_hull_meV_per_atom": 17, "magnetic_order": "none"}, "notes_on_the_results": {"notes": ["Aligned by the mean electrostatic potential, HSE06's valence-band top lies 0.71 eV below r²SCAN's, and its conduction-band bottom 0.42 eV above r²SCAN's, whose gap is 5.02 eV with the supercell's settings. These values leave out spin–orbit coupling, which narrows the ground state's gap by 0.02 eV. Unless it is said below, a deep level stays put while those edges move, so its depth changes by that edge's shift.", "The level (+1/−1) takes more than one electron at once (negative U), and there the charge 0 lies 0.19 eV higher.", "At a charge of +1, it has 1 O at 1.02 Å. At a charge of −1, it has 1 W at 1.89 Å, 1 Y at 2.22 Å and 1 O at 2.29 Å, and one O atom has moved 0.9 Å away from it.", "At a charge of −1 the defect can capture a hole from the valence-band top, which frees 4.16 eV. The atoms then rearrange, by 10.6 amu^½ Å in mass-weighted distance, and give 2.39 eV to phonons, so the emission peaks at 1.77 eV. Of that relaxation, 0.32 eV is the correction for the cell's size, mostly for the ions' polarisation beyond it. The motion and its forces are only those within the cell. An atom moves by 1.5 Å or more, so that distance is too long if a like site lies nearer. By the forces that set off that motion, the phonons' mean energy is 41 meV, and so the Huang–Rhys factor is 59. That makes the band 0.74 eV wide at half its height in the cold, and 0.91 eV at 300 K. The two states' parabolas cross 0.33 eV up, which is the classical barrier to capture without light. Any error in HSE06's gap passes into these energies. This capture is at the level (0/−1), 4.16 eV above the valence-band top and 2.00 eV below the conduction-band bottom. That isn't among the levels above, since the state at a charge of 0 misses being stable by 0.19 eV where it comes nearest. In that state, with one unpaired electron and 85% of the atoms' spin on one W, it has 1 O at 0.99 Å. One pair of parabolas doesn't describe so long a move, so the phonons' energy, the Huang–Rhys factor and the barrier can't be trusted. The hole is taken from its band's edge, though by this method it first traps itself in this crystal, by 0.67 eV, which would lower the zero-phonon line by as much. In our tests in GaN, this method's emission peaks were 0.15 to 0.9 eV too low.", "H₂ is taken as no richer than at 1000 K and 1 bar, and all else is at 0 K. Steam and hydrogen's other gaseous compounds are counted only as solids at 0 K, so in a crystal that hydrogen reduces easily the true formation energy is higher. With the Fermi level less than 2.17 eV above the valence-band top its energy is below zero, so it would form until it had pushed the Fermi level back.", "The remaining notes are on the crystal's structure and ground state.", "The crystal lies 17 meV per atom above another structure of this formula, one built by analogy in space group C2/c."]}, "run_times": {"this_property": ["Our DFT code, r²SCAN single point (68 atoms, 8 k-points): 15 s on 16 vCPUs (AMD EPYC).", "Our DFT code, HSE06 single point with band energies (68 atoms, 4 k-points, bands at 3 k-points): 12 min on 32 vCPUs (AMD EPYC).", "Our DFT code, r²SCAN single point with band energies (68 atoms, 18 k-points, bands at 4 k-points): 21 s on 16 vCPUs (AMD EPYC).", "Our DFT code, r²SCAN DFPT Γ-point phonons, permittivity and Born charges with their ground state (68 atoms, 8 k-points, further k-points of its own for the field's response): 7.8 min on 16 vCPUs (AMD EPYC).", "pydefect, finite-size charge corrections, 12 runs: 3 to 4 s each on 4 vCPUs (Intel Xeon), summing to 41 s.", "Its runs, timed or not, include those on the perfect crystal, and any on an element, but not those behind its hull of competing phases."]}}